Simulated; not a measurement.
{"material": "amorphous Al₆₄Si₂₉Mg₇ oxide", "nominal_atomic_percent": {"Al": 24.52, "Mg": 2.68, "O": 61.69, "Si": 11.11}, "how_its_cells_were_made": "The learned potential PET-MAD-S 1.6 cooled 6 melts of about 98 atoms (starting temperature 3400 to 4100 K) at 75 to 90 K/ps, with its pressure corrected to DFT's, to 45% of their starting temperature, and then to 300 K in a few ps. VASP, in r²SCAN+rVV10 without spin, then relaxed each glass's atoms and volume at 0 K. Springs kept the hot anions from pairing. So fast a quench leaves more disorder than a real glass has, and the composition may really crystallise or unmix.", "cell": "Number 3 of 6. One cell's values scatter about the glass's.", "atoms_in_the_cell": {"Al": 24, "Mg": 3, "O": 61, "Si": 11}, "structure": {"method": "A learned potential's quench, last relaxed in r²SCAN+rVV10 by our DFT code.", "cubic_cell_side_angstrom": 10.321, "positions_angstrom": {"Al": [[9.02, 4.69, 2.26], [9.51, 9.06, 0.63], [6.54, 8.86, 0.21], [3.37, 2.51, 1.37], [2.43, 5.91, 9.2], [0.68, 6.48, 6.94], [3.35, 3.7, 5.82], [1.38, 5.31, 3.99], [5.23, 8.19, 5.78], [0.63, 6.06, 0.92], [4.31, 0.01, 2.06], [1.8, 9.33, 1.08], [5.03, 5.56, 0.39], [7.6, 6.22, 0.27], [4.38, 1.42, 4.48], [2.86, 10.23, 6.69], [1.73, 0.26, 3.99], [9.57, 4.76, 9.1], [4.42, 5.51, 3.82], [5.9, 3.12, 0.04], [2.63, 7.74, 4.89], [6.55, 9.65, 3.42], [6.17, 2.76, 7.06], [8.86, 7.88, 8.51]], "Mg": [[9.96, 8.75, 5.39], [8.87, 1.68, 4.64], [7.69, 5.98, 6.93]], "O": [[0.55, 7.88, 1.08], [4.75, 2.53, 5.87], [7.77, 5.68, 4.98], [1.2, 9.95, 7.17], [5.53, 2.24, 8.82], [1.41, 9.03, 4.61], [3.71, 0.69, 7.95], [3.55, 8.71, 6.15], [10.1, 1.09, 8.8], [6.59, 4.71, 0.16], [4.54, 6.08, 2.1], [8.22, 7.92, 0.15], [8.68, 10.22, 5.7], [1.84, 6.99, 8.07], [5.64, 9.84, 9.4], [7.81, 6.1, 2.43], [8.28, 3.6, 3.4], [2.51, 6.23, 0.65], [4.23, 5.69, 9.02], [9.33, 7.67, 3.92], [3.01, 4.45, 4.19], [9.53, 7.44, 6.88], [5.9, 9.46, 1.77], [2.32, 6.86, 3.17], [9.16, 5.23, 0.56], [7.57, 1.3, 7.52], [8.38, 6.14, 8.77], [1.95, 3.25, 6.73], [3.88, 5.15, 6.56], [7.32, 3.03, 5.64], [5.82, 6.95, 7.0], [0.33, 4.1, 4.79], [0.4, 5.2, 2.48], [1.47, 6.45, 5.4], [5.98, 7.1, 0.16], [4.15, 1.96, 2.83], [0.26, 0.0, 1.37], [8.11, 10.23, 0.66], [7.73, 0.67, 3.17], [7.69, 8.98, 7.95], [6.07, 9.78, 6.1], [10.06, 8.94, 9.2], [2.51, 0.02, 2.44], [4.35, 7.08, 4.62], [4.31, 3.8, 0.6], [2.81, 0.95, 5.19], [4.95, 10.19, 3.87], [9.27, 2.19, 1.53], [6.24, 4.52, 7.53], [6.67, 2.08, 1.14], [3.46, 8.52, 1.31], [0.91, 5.09, 9.68], [8.69, 3.27, 8.81], [9.77, 2.35, 6.52], [1.96, 9.99, 9.77], [0.36, 1.33, 3.58], [1.61, 2.45, 1.41], [6.77, 8.04, 4.17], [5.74, 4.44, 3.99], [10.22, 4.86, 7.27], [4.08, 1.08, 0.43]], "Si": [[0.78, 10.1, 8.7], [9.06, 1.96, 7.97], [0.46, 3.63, 6.3], [0.4, 1.55, 1.93], [5.02, 5.63, 7.54], [7.21, 4.16, 4.49], [7.49, 10.06, 6.8], [4.68, 0.77, 9.2], [7.95, 6.95, 3.83], [3.24, 7.05, 1.86], [7.91, 1.22, 1.6]]}}, "density": {"method": "The volume that VASP's r²SCAN+rVV10 gave after the learned potential's quench.", "known_error": "It was 4% from the measured density (root mean square) in 45 oxide glasses and dense films.", "g_per_cm3": 3.03}, "thermal_conductivity": {"method": "Calculated by the harmonic theory of Allen and Feldman, in r²SCAN+rVV10 without spin, by our plane-wave PAW DFT code. That relaxed the cell's atoms again at its volume, to 0.003 eV/Å, and found its force constants by perturbation theory, at 500 eV and Γ. They were interpolated to 4×4×4 wavevectors, with the long-ranged forces of the Born charges. A mode's diffusivity sums its couplings to the others by the heat flux, and we gave that sum's delta function a Gaussian's standard deviation of 1.5 meV, which is four spacings of the lower half of the modes. The modes have Bose–Einstein statistics, and the structure is frozen at every temperature. Anharmonicity, the long free paths of sound waves, any electrons' heat and a film's interfaces are left out.", "known_error": "It usually reads low, and it failed its check on films. For about 55 bulk oxide glasses at room temperature, it gave a median 0.8 of the measured value, and 0.65 to 1.1 for eight in ten. About a quarter of those were measured as diffusivities, which we multiplied by our own heat capacities. For 19 oxide and nitride films the median was 0.8 too, but that range was 0.5 to 1.6, and it predicted the changes between one laboratory's films no better than assuming none. In–Zn and In–Ga–Zn oxides read 0.45 to 0.75, and no oxide of Hf or Zr could be checked. Other temperatures are nearly unchecked, and the cold values can be much lower still, as Si₃N₄'s was at 100 K.", "at_300_k_w_per_m_k": 1.28, "along_x_y_and_z_at_300_k_w_per_m_k": [1.4, 1.19, 1.26], "by_temperature_w_per_m_k": {"100 K": 0.515, "150 K": 0.797, "200 K": 1.01, "250 K": 1.17, "300 K": 1.28, "400 K": 1.43, "500 K": 1.52, "600 K": 1.58}}, "dielectric_response": {"method": "Perturbation theory in r²SCAN+rVV10 by our DFT code, on a shifted 2×2×2 mesh, with the ions' part from the harmonic modes at Γ. One soft mode can dominate that part in a cell.", "known_error": "These weren't themselves checked against measurements. In 356 oxide cells both constants were a median 2% above those of a method in VASP, whose static constant erred by about 25% against measured oxides. That one was 1.6 to 1.8 times too high for five of nine films with much La or Zr, and only 0.4 to 0.6 of the four highest measured constants, those of Nb₂O₅, SrTa₂O₆, LaLuO₃ and a bismuth borate.", "electronic_dielectric_constant": 2.7, "static_dielectric_constant": 7.75, "mean_born_charges_e": {"Al": 2.79, "Mg": 2.12, "O": -1.77, "Si": 3.13}}, "run_times": ["r²SCAN+rVV10 relaxation, perturbation theory with a field and Allen–Feldman sums in our DFT code (99 atoms): 434 s on 16 vCPUs (AMD EPYC)."]}